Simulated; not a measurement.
{"formula": "Pd7InSb2P2", "space_group": "I4/mmm", "property": "optical response and colour of a metal", "method": {"name": "r²SCAN", "program": "dft", "known_error": "In our tests on 21 metals, its reflectance near 633 nm missed the measured one by 4 percentage points in the median, but by 19 to 28 in copper, TiN and AuAl₂, and in an earlier test by 38 in VN."}, "notes": ["The spectrum is that of independent particles, without local fields or spin–orbit coupling. The free electrons' damping isn't calculated, but taken as 0.1 eV. The transitions between bands are smeared by 0.1 eV, and their lifetimes, which would smooth peaks and dips, are left out.", "A reflectance is a flat surface's at normal incidence, and the colour is that of its mirror reflection in daylight. They and ε are means over polarisations. The film is free-standing and has that mean ε, and the sunlight is AM1.5G. The sphere is far smaller than the wavelength, and a value for a range is a mean over photon energy.", "The lowest plasmon is taken as the first energy at which ε₁ rises through zero with an ε₂ under 2, or under 5 if that zero is sharp. The strongest peak of energy loss can lie far higher. Over 8 eV ε₁ often grazes zero, so the plasmon can be many eV wide, and another zero could have counted. Its energy hasn't been tested against measurement."], "structure": {"cell": {"a": 3.886, "c": 29.519}, "sites": [["Pd", "2a", 0, 0, 0], ["Pd", "4e", 0, 0, 0.1955], ["Pd", "8g", 0, 0.5, 0.0728], ["In", "2b", 0, 0, 0.5], ["Sb", "4e", 0, 0, 0.2871], ["P", "4e", 0, 0, 0.1163]], "relaxed_in": "r²SCAN", "starting_structure": "a calculated one from the Alexandria database"}, "values": {"unscreened_plasma_energy_of_free_electrons_eV": 4.4, "least_unscreened_plasma_energy_over_polarisations_eV": 2.44, "polarisation_of_plasmon_and_onset": "across c", "lowest_plasmon_eV": 14.18, "interband_onset_eV": null, "reflectance_percent": {"450 nm": 64, "550 nm": 67, "633 nm": 69, "650 nm": 70}, "permittivity_at_633_nm": {"ε1": -14, "ε2": 23}, "interband_ε2": {"0.5 eV": 67, "0.75 eV": 44, "1 eV": 42, "1.25 eV": 42, "1.5 eV": 41, "2 eV": 22, "3 eV": 9.1, "5 eV": 4.9}, "plasmonic_quality_−ε1/ε2_at_633_nm": 0.59, "colour_CIELAB": {"L*": 85, "a*": 1, "b*": 3, "C*": 3}, "sunlight_absorbed_by_an_opaque_piece_percent": 33, "daylight_through_a_10_nm_film_percent": 21, "width_of_hyperbolic_range_eV": 0.0, "absorption_of_a_small_sphere_in_water_um2_per_um3": {"400 to 700 nm": 16, "700 to 1350 nm": 3.1}, "mean_interband_ε2_from_800_to_2500_nm": 45}, "ground_state": {"method": "r²SCAN", "program": "dft", "energy_above_hull_meV_per_atom": 82, "magnetic_order": "none"}, "notes_on_the_results": {"notes": ["The free electrons' plasma energy is 4.40 eV (5.1 across c and 2.4 along c). The plasmon is given for light polarised across c, where the crystal conducts best. That polarisation's ε₁ first rises through zero at 7.36 eV, but with an ε₂ of 2.9 that is too damped to count as a plasmon. With such a loss a zero counts only if its width is under a fifth of its energy, and this one's width is 3.77 eV. The lowest zero that is sharp, or has little loss, is the plasmon at 14.18 eV.", "For light polarised across c, the ε₂ of the transitions between bands is already over 1 at 0.3 eV, the lowest energy that is looked at, so no onset is given. A clear window, in which it stays under 1 just above the plasmon, is looked for only where the plasmon lies under 5 eV.", "At 633 nm, depending on the polarisation, it reflects 72% across c and 64% along c, a contrast of 7 points by the unrounded values.", "The absorption of a small sphere of it in water has no strong, clear peak between 0.5 and 5 eV, but rises to 97 μm² per μm³ by 5 eV. The sphere's plasmon needs ε₁ near −3.5 and a small ε₂.", "From 0.57 eV to 1.64 eV, ε₁ is negative for one polarisation and positive for another, and that is the widest of several such stretches. But to count as hyperbolic it has to be larger in size than ε₂ in both, and no such range is 0.05 eV wide. Within that stretch it comes nearest at 1.46 eV, where ε is −16 + 43i across c and 14 + 40i along c."]}, "run_times": {"this_property": ["r²SCAN single point with independent-particle optics (12 atoms, 256 k-points, 128-point k-mesh for the optics, 193 bands, k·p interpolation between the k-points): 2.4 min on 4 vCPUs (Intel Xeon)."]}}